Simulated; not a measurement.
{"title": "A matched pair for the selective deposition of Mo: MoO₂Cl₂, with no inhibitor, on H-covered Co and on HfO₂", "precursor": "MoO₂Cl₂ [dichlorodioxomolybdenum]", "co-reactant": "H₂ [hydrogen]", "series": ["Selective deposition: MoO₂Cl₂ [dichlorodioxomolybdenum], with no inhibitor, on two surfaces. The first is each member in turn, and the second is amorphous HfO₂ with 6.7 OH per nm²"], "method": "Plane-wave PAW DFT, on periodic slabs. Learned potentials quenched any glass and proposed the poses and paths, and r²SCAN+rVV10 refined the lowest, so it gives the structures, bond lengths and charges. The other functionals' energies are single points on those structures, with hybrids only where the slab has a gap. A lower pose or path may exist, and only a few sorts of first reaction were searched.", "known_errors": "Such calculations failed our test of whether they predict a measured selectivity. A kinetic rule, which we fixed beforehand, turned their energies into a call of growth on one surface, on the other, or with no selectivity. It was right for 22 of 50 published cases (44%), where always saying “no selectivity” is right for 25. Of the 25 selective cases it got 6 and had 3 backwards, and it called 9 of the other 25 selective. Where all the functionals agreed it was right for 19 of 38. On 24 further cases it got 11, as does that same guess. This tests the slabs, the energies and that rule together, and says nothing of any one energy's accuracy. The simpler comparisons of rates that are given here weren't tested themselves, and neither they nor the methods' agreement should be read as a forecast of whether or where a film grows. Each surface is one small, ideal patch, which is taken to stay as it is. A rate is that of the most reactive site that was found, however scarce, so a face with few such sites can seem as reactive as one with many. Steps, grain boundaries, dirt, later reactions, the precursor's decomposition in the gas and the growth of nuclei are left out, so a ratio of first steps' rates isn't a film's selectivity. This method's transition states missed our check against measurements: r²SCAN+rVV10 put 18 of 19, mostly of small molecules on silicon and metals, lower against the gas than experiments do, and was off by 0.38 eV on average (76% of their mean size, or 3.7 decades in a rate at 250 °C), and rev-vdW-DF2 by 0.30 eV (59%). A second check judged r²SCAN+rVV10's mean errors by pass marks that we fixed beforehand. Its measurements are mostly of small molecules, and its desorptions mostly of weakly bound ones, near 200 K. The 55 free-energy barriers to desorption from metals were 22% off, mostly too high, which passes, but is no better than guessing one value for all (rev-vdW-DF2 was 30% off, mostly too low, and misses). Without Au and Ag r²SCAN+rVV10's error is 32%, which would miss. The 31 on bare oxides and graphite were 18% off, which passes (rev-vdW-DF2 was 29% off, and misses). The 20 prefactors of desorption were 1.5 decades off, mostly too high, which only just passes, but is no better than guessing one value for all. The 16 free-energy barriers to a first reaction on metals were 26% off, mostly too low, which misses (rev-vdW-DF2 was 26% off, mostly too low, and misses). The 14 free-energy barriers to a layer's decomposition on metals were 51% off, mostly too high, which misses, and is no better than guessing one value for all (rev-vdW-DF2 was 50% off, and misses). The worst was four times too high, in a perfect layer that left its fragments no free site, and 3 more layers gave no value. The 10 chances that a precursor reacts at a collision were 4.2 decades off, too high in 8, which misses, and is no better than guessing one value for all (rev-vdW-DF2 was 4.0 decades off, too high in 8, and misses). About half of those references are our estimates from the dose that saturates a face, whereas the calculation is for its best site. The 12 chances that H₂ or CH₄ reacts at a collision with a metal were 1.6 decades off, too high in 12, which passes (rev-vdW-DF2 was 1.0 decades off, too high in 10, and passes). The 43 full layers' densities were 27% off, which misses. On metals the outcome was right for 42 of 43 molecules that react on heating, and 18 of 27 that leave whole, which misses. Another 5 of its slowest cases hadn't ended. No rate was checked for a precursor of Mo, Ru or Hf, on a native oxide, or for any precursor on a layer.", "definitions": "Energies are electronic ones, in eV, with no zero-point term. A binding energy, a top and a reaction energy count from the surface and the molecule apart, and are negative where they lie lower. A reaction's top is its highest saddle, or what stands in for one, and its products may lie higher still. Its barrier is that top above the whole molecule's bound state, as it's given. No barrier was searched between that state and the gas or a path's start, so the desorption barrier is taken as the binding's size. A reaction's values are those of the site where its path was followed, and its product may lie lower at another. A table of the fastest reaction's rates takes each method's own fastest at each temperature. A star marks what is bound to the surface, and ·H a molecule or ligand that has taken up a hydrogen.", "rates": {"about": "Rates are by transition-state theory, from each named method's energies on r²SCAN+rVV10's structures, with a value for each temperature. The spread is the range of the methods' logarithms. rev-vdW-DF2 and optB88-vdW are close kin, so their agreement shows little. Gases are ideal, with their translation, rigid rotation, symmetry number and spin. Calculated vibrations are r²SCAN+rVV10's harmonic ones, of the whole molecule and of the surface's light atoms that it engages. A small imaginary one counts as real, and any under 50 cm⁻¹ is raised to that. Estimated vibrations come from a rule of ours, which turns a gas's rigid motions into soft vibrations and is fitted to calculated ones, so their prefactors are only typical ones. On 919 calculated states, most of them outside that fit, it misses the free energy's thermal part by 12% on average (about 13-fold in a rate at 280 °C), and by far more with bulky ligands, so it's shifted to match a like calculated state where there is one. Where H₂ meets a precursor's fragment, the estimate for a top or an added product is instead the median of the like calculated ones, which misses those by 7% on average. Every site is taken to cover 0.2 nm², to match the calculated one, to ignore its neighbours and to trap each molecule that strikes it while it's empty. Desorption follows from that by detailed balance. “At once” marks a constant over kT/h, about 10¹³ s⁻¹, where this theory fails and no spread is given. A reaction's rate is how fast an unreacted site is converted for good, if that were its only reaction. A product can fall back until its by-product leaves, or until a further step uses it up, which is assumed to take a second. Only the time that a site spends unreacted is counted, so a rate can exceed that step's. An H atom that splits off an arriving molecule on a metal is assumed not to return. The rate includes the wait for a molecule, so it can't exceed the collisions, and methods that all reach that limit may still differ on the barrier. Tunnelling, other conformers and a weakly bound molecule's free gliding are left out, so the spread isn't the whole error. These are single steps on an ideal face, and not rates of growth.", "celsius": [250, 400, 550], "pressures_Pa": {"precursor": 10, "co-reactant": 100}}, "surfaces": {"H-covered Co": {"is": "Co(0001), with a full layer of H in fcc hollows", "work_function_eV": {"r²SCAN+rVV10": 4.83}}, "HfO₂": {"is": "amorphous HfO₂ with 6.7 OH per nm²", "note": "This is one patch of 1.2 nm² of one glass, whose sites differ from each other and from other patches'.", "slab's_band_edges_from_the_vacuum_eV": {"r²SCAN+rVV10": {"highest_filled": -5.69, "lowest_empty": -1.4}, "HSE06-D3(BJ)": {"highest_filled": -6.39, "lowest_empty": -1.07}}}}, "precursor_on_the_clean_surfaces": {"H-covered Co": {"cell": "0.84 nm², 80 atoms before the gas, 3×3 k-points and 540 eV", "doubts": ["A ligand's leaving with one of the face's H wasn't among the sorts that were searched, and its top might be lower."], "whole_molecule": {"held_by": "no bond or hydrogen bond, going by distances", "shortest_distances_Å": {"its O to the face's Co": 3.32}, "bader_charge_of_the_bound_molecule_e": -0.06, "binding_energy_eV": {"r²SCAN+rVV10": -0.46, "rev-vdW-DF2": -0.37, "optB88-vdW": -0.51, "spread": "0.14 eV (30%)"}, "vibrations": "calculated", "desorption": {"log10_rate_constant_per_second": {"r²SCAN+rVV10": [12.8, "at once", "at once"], "rev-vdW-DF2": ["at once", "at once", "at once"], "optB88-vdW": [12.4, "at once", "at once"]}}}, "fastest_reaction_by_r²SCAN+rVV10_at_400_C": {"equation": "MoO₂Cl₂ → MoO₂Cl* + Cl*", "doubts": ["Some of these results are doubtful; see the notes after them."], "sort": "scission of its Mo–Cl bond", "lengths_at_its_top_Å": {"Mo–Cl, parting": 3.66}, "bader_charge_of_the_gas's_atoms_at_its_end_e": -0.26, "barrier_eV": {"r²SCAN+rVV10": 1.26, "rev-vdW-DF2": 1.47, "optB88-vdW": 1.51, "spread": "0.25 eV (20%)"}, "reaction_energy_eV": {"r²SCAN+rVV10": 0.76, "rev-vdW-DF2": 0.96, "optB88-vdW": 0.85, "spread": "0.20 eV (26%)"}, "vibrations": "calculated and estimated", "log10_prefactor_per_second_at_400_C": 13.1, "notes_on_the_results": {"doubts": ["By r²SCAN+rVV10 at 400 °C its product mostly falls back, so its rate rests on the assumed further step, and would be higher if that is quicker, as when its parts move apart on the metal or one of them desorbs.", "Its top has no imaginary vibration among the atoms that were moved, so it's very flat, or needs more of the face to move."]}}, "log10_rate_of_the_fastest_reaction_per_site_per_second": {"r²SCAN+rVV10": [-20.4, -18.6, -17.4], "rev-vdW-DF2": [-22.4, -20.1, -18.6], "optB88-vdW": [-21.3, -19.3, -17.9], "spread": [2.0, 1.5, 1.2]}, "other_reactions": [{"equation": "MoO₂Cl₂ → MoOCl₂* + O*", "doubts": ["Some of these results are doubtful; see the notes after them."], "r²SCAN+rVV10": {"reaction_energy_eV": 1.74}, "notes_on_the_results": {"doubts": ["Its top is a constrained structure, and no saddle.", "At 400 °C its product mostly falls back."]}}]}, "HfO₂": {"cell": "1.19 nm², 105 atoms before the gas, 1×1 k-points and 540 eV", "doubts": ["Some of these results are doubtful; see the notes after them."], "whole_molecule": {"held_by": "2 bonds between its Mo and the face's O, 1 bond between its O and the face's Hf, 1 hydrogen bond between its Cl and the face's H and 1 hydrogen bond between its O and the face's H", "shortest_distances_Å": {"its Mo to the face's O": 2.07, "its O to the face's Hf": 2.21, "its Cl to the face's H": 2.14}, "its_most_stretched_bond": "Mo–Cl, by 9%", "bader_charge_of_the_bound_molecule_e": -0.22, "binding_energy_eV": {"r²SCAN+rVV10": -1.92, "rev-vdW-DF2": -1.5, "optB88-vdW": -1.7, "HSE06-D3(BJ)": -1.88, "ωB97M-V": -1.86, "spread": "0.42 eV (22%)"}, "vibrations": "calculated", "desorption": {"log10_prefactor_per_second_at_400_C": 18.1, "log10_rate_constant_per_second": {"r²SCAN+rVV10": [0.8, 4.7, 7.1], "rev-vdW-DF2": [4.8, 7.8, 9.7], "optB88-vdW": [3.0, 6.4, 8.5], "HSE06-D3(BJ)": [1.3, 5.0, 7.4], "ωB97M-V": [1.4, 5.1, 7.5], "spread": [4.0, 3.1, 2.6]}}}, "fastest_reaction_by_r²SCAN+rVV10_at_400_C": {"equation": "O–H* + MoO₂Cl₂ → O–MoO₂Cl* + HCl", "doubts": ["Some of these results are doubtful; see the notes after them."], "sort": "exchange of its Cl with the face's O–H", "lengths_at_its_top_Å": {"O–H, parting": 1.37, "H–Cl, forming": 1.44, "Mo–O, forming": 1.89}, "barrier_eV": {"r²SCAN+rVV10": 0.59, "rev-vdW-DF2": 0.48, "optB88-vdW": 0.54, "HSE06-D3(BJ)": 0.46, "ωB97M-V": 0.71, "spread": "0.25 eV (42%)"}, "reaction_energy_with_the_by_product_in_the_gas_eV": {"r²SCAN+rVV10": -1.02, "rev-vdW-DF2": -0.77, "optB88-vdW": -0.89, "HSE06-D3(BJ)": -1.1, "ωB97M-V": -1.01, "spread": "0.33 eV (32%)"}, "the_same_with_the_product_settled_to_a_lower_form_which_the_rates_do_not_use_eV": {"r²SCAN+rVV10": -1.22, "rev-vdW-DF2": -0.93, "optB88-vdW": -1.05, "HSE06-D3(BJ)": -1.31, "ωB97M-V": -1.21, "spread": "0.38 eV (31%)"}, "desorption_barrier_of_the_by_product_eV": {"r²SCAN+rVV10": 0.36, "rev-vdW-DF2": 0.33, "optB88-vdW": 0.36, "HSE06-D3(BJ)": 0.38, "ωB97M-V": 0.28, "spread": "0.10 eV (28%)"}, "vibrations": "calculated", "log10_prefactor_per_second_at_400_C": 12.4, "notes_on_the_results": {"doubts": ["An approximate top stands in for its transition state, so its rate is rough.", "Its top is a saddle that a separate search of ours found, and wasn't converged again here."]}}, "log10_rate_of_the_fastest_reaction_per_site_per_second": {"r²SCAN+rVV10": [4.2, 4.2, 4.1], "rev-vdW-DF2": [4.2, 4.2, 4.0], "optB88-vdW": [4.2, 4.2, 4.1], "HSE06-D3(BJ)": [4.2, 4.2, 4.1], "ωB97M-V": [4.2, 4.2, 4.1], "spread": [0.0, 0.0, 0.1]}, "other_reactions": [{"equation": "MoO₂Cl₂ → MoO₂Cl* + Cl*", "doubts": ["Some of these results are doubtful; see the notes after them."], "r²SCAN+rVV10": {"reaction_energy_eV": -1.87}, "notes_on_the_results": {"doubts": ["At 400 °C its product mostly falls back.", "One of its bonds parts where no saddle was located, so its saddle is that of another stage.", "Its saddle is very loose, or another motion's."]}}, {"equation": "O–H* + MoO₂Cl₂ → O–MoOCl₂(OH)*", "doubts": ["Some of these results are doubtful; see the notes after them."], "r²SCAN+rVV10": {"reaction_energy_eV": -1.96}, "notes_on_the_results": {"doubts": ["At 400 °C its product mostly falls back.", "Its reaction energy is that of a lower form of the product, to which no way was calculated."]}}], "notes_on_the_results": {"doubts": ["D3's coefficients for Mo switch near these structures, by a step of about 0.09 eV for each such atom, so HSE06-D3(BJ)'s values are less sure."]}}}, "co_reactant_on_the_clean_surface": {"H-covered Co": {"cell": "0.84 nm², 80 atoms before the gas, 3×3 k-points and 510 eV", "whole_molecule": {"held_by": "no bond or hydrogen bond, going by distances", "shortest_distances_Å": {"its H to the face's Co": 3.31}, "bader_charge_of_the_bound_molecule_e": -0.01, "binding_energy_eV": {"r²SCAN+rVV10": -0.04, "rev-vdW-DF2": -0.05, "optB88-vdW": -0.06, "spread": "0.02 eV"}, "vibrations": "calculated", "desorption": {"log10_prefactor_per_second_at_400_C": 11.1, "log10_rate_constant_per_second": {"r²SCAN+rVV10": [11.7, 11.6, 11.5], "rev-vdW-DF2": [11.7, 11.6, 11.5], "optB88-vdW": [11.5, 11.5, 11.4], "spread": [0.2, 0.1, 0.1]}}}, "fastest_reaction_by_r²SCAN+rVV10_at_400_C": {"equation": "H₂ → H* + H*", "doubts": ["Some of these results are doubtful; see the notes after them."], "sort": "scission of its H–H bond", "lengths_at_its_top_Å": {"H–H, parting": 1.48}, "bader_charge_of_the_gas's_atoms_at_its_end_e": -0.21, "barrier_eV": {"r²SCAN+rVV10": 1.22, "rev-vdW-DF2": 1.39, "optB88-vdW": 1.5, "spread": "0.28 eV (23%)"}, "top_eV": {"r²SCAN+rVV10": 1.17, "rev-vdW-DF2": 1.34, "optB88-vdW": 1.44, "spread": "0.27 eV (23%)"}, "reaction_energy_eV": {"r²SCAN+rVV10": 1.11, "rev-vdW-DF2": 1.27, "optB88-vdW": 1.37, "spread": "0.26 eV (23%)"}, "vibrations": "calculated", "log10_prefactor_per_second_at_400_C": 9.0, "notes_on_the_results": {"doubts": ["By r²SCAN+rVV10 at 400 °C its H could return within a second, so its rate holds only if that H is carried off."]}}, "log10_rate_of_the_fastest_reaction_per_site_per_second": {"r²SCAN+rVV10": [-7.9, -5.3, -3.7], "rev-vdW-DF2": [-9.5, -6.6, -4.7], "optB88-vdW": [-10.4, -7.3, -5.3], "spread": [2.5, 2.0, 1.6]}}}, "co_reactant_on_what_the_precursor_leaves_at_250_C": {"HfO₂": {"the_fragment": "It's the product of O–H* + MoO₂Cl₂ → O–MoO₂Cl* + HCl. The fragment is taken as given. By r²SCAN+rVV10 at 250 °C and 10 Pa it forms at 10^4.2 s⁻¹ for each site. That first reaction has doubts of its own. An atom that is called the face's may be the fragment's.", "cell": "1.19 nm², 108 atoms before the gas, 1×1 k-points and 540 eV", "doubts": ["Some of these results are doubtful; see the notes after them."], "whole_molecule": {"held_by": "no bond or hydrogen bond, going by distances", "shortest_distances_Å": {"its H to the face's Hf": 3.26}, "bader_charge_of_the_bound_molecule_e": 0.0, "binding_energy_eV": {"r²SCAN+rVV10": -0.11, "rev-vdW-DF2": -0.09, "optB88-vdW": -0.12, "HSE06-D3(BJ)": -0.13, "ωB97M-V": -0.13, "spread": "0.04 eV (36%)"}, "vibrations": "calculated", "desorption": {"log10_prefactor_per_second_at_400_C": 12.9, "log10_rate_constant_per_second": {"r²SCAN+rVV10": [12.9, 12.9, 12.9], "rev-vdW-DF2": ["at once", 13.1, 13.0], "optB88-vdW": [12.8, 12.9, 12.8], "HSE06-D3(BJ)": [12.7, 12.8, 12.8], "ωB97M-V": [12.7, 12.8, 12.8], "spread": [null, 0.3, 0.2]}}}, "fastest_reaction_by_r²SCAN+rVV10_at_400_C": {"equation": "MoO₂Cl* + H₂ → MoHO₂* + HCl", "sort": "transfer of its hydrogen to the fragment's Cl", "lengths_at_its_top_Å": {"H–H, parting": 0.98, "H–Cl, forming": 1.57, "Mo–H, forming": 1.86}, "barrier_eV": {"r²SCAN+rVV10": 1.25, "rev-vdW-DF2": 1.19, "optB88-vdW": 1.25, "HSE06-D3(BJ)": 1.26, "ωB97M-V": 1.45, "spread": "0.26 eV (21%)"}, "top_eV": {"r²SCAN+rVV10": 1.14, "rev-vdW-DF2": 1.1, "optB88-vdW": 1.13, "HSE06-D3(BJ)": 1.13, "ωB97M-V": 1.32, "spread": "0.22 eV (19%)"}, "reaction_energy_with_the_by_product_in_the_gas_eV": {"r²SCAN+rVV10": 1.45, "rev-vdW-DF2": 1.33, "optB88-vdW": 1.4, "HSE06-D3(BJ)": 1.32, "ωB97M-V": 1.21, "spread": "0.24 eV (17%)"}, "desorption_barrier_of_the_by_product_eV": {"r²SCAN+rVV10": 0.41, "rev-vdW-DF2": 0.37, "optB88-vdW": 0.4, "HSE06-D3(BJ)": 0.39, "ωB97M-V": 0.15, "spread": "0.26 eV (63%)"}, "vibrations": "calculated", "log10_prefactor_per_second_at_400_C": 10.5}, "log10_rate_of_the_fastest_reaction_per_site_per_second": {"r²SCAN+rVV10": [-7.9, -5.2, -3.6], "rev-vdW-DF2": [-7.3, -4.9, -3.4], "optB88-vdW": [-7.6, -5.1, -3.5], "HSE06-D3(BJ)": [-7.6, -5.1, -3.5], "ωB97M-V": [-9.5, -6.6, -4.7], "spread": [2.2, 1.7, 1.3]}, "other_reactions": [{"equation": "MoO₂Cl* + H₂ → MoHOCl(OH)*", "r²SCAN+rVV10": {"top_eV": 1.35, "reaction_energy_eV": 0.51}, "notes_on_the_results": {"doubts": ["At 400 °C its product mostly falls back."]}}], "notes_on_the_results": {"doubts": ["D3's coefficients for Mo switch near these structures, by a step of about 0.09 eV for each such atom, so HSE06-D3(BJ)'s values are less sure."]}}}, "comparison": {"about": "These are calculated steps on ideal slabs, and no forecast of whether or where a film grows, even where the methods agree. A rule that we built on such steps called 22 of 50 published cases of selective deposition rightly (44%), where always saying “no selectivity” gets 25. What follows comes from the same states as the rates above. The precursor's uptake is how often an empty site gains it for at least a second. Where the bound molecule stays that long, every collision is assumed to count, less any that a calculated saddle before that state turns back. Otherwise it's the collisions times the chance of its likeliest reaction that leaves its central atom there. It has a range where a product can fall back or carry that atom off, or where the whole molecule, if it ignored its neighbours, would fill most sites but leaves within a second, as the further step that uses that state up takes a second or no time. Where r²SCAN+rVV10 has a by-product leave within that second, its calculated exit is the further step, and gives no range.", "log10_of_the_precursor's_uptake_on_H-covered Co_over_that_on_HfO₂": {"r²SCAN+rVV10": ["-24.6 to -12.4", "-22.7 to -10.3", "-21.5 to -8.9"], "rev-vdW-DF2": ["-26.6 to -15.2", "-24.2 to -12.5", "-22.6 to -10.6"], "optB88-vdW": ["-25.5 to -14.3", "-23.4 to -11.8", "-22.0 to -10.1"], "spread": [2.8, 2.2, 1.7]}, "at_400_C": "By r²SCAN+rVV10, on H-covered Co the precursor is taken up by reacting (MoO₂Cl₂ → MoO₂Cl* + Cl*), at under 10^-10 s⁻¹, or at about 10^-6 s⁻¹ if that product, which can fall back, is used up at once. On H-covered Co every H is taken to stay, but some may leave as H₂ at this temperature, and the uptake at the freed atoms, which is left out, could be far faster and so overturn any lead of the other face's. On HfO₂ the precursor is taken up by reacting (O–H* + MoO₂Cl₂ → O–MoO₂Cl* + HCl), at very roughly 10^4 s⁻¹. On HfO₂ the top is approximate, so the rate is rough. Its calculated uptake is at least tenfold faster on HfO₂ by all 3 methods."}}